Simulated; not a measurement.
{"formula": "Ca3Ag3P", "space_group": "Cmcm", "property": "electric field gradients and quadrupole couplings", "method": {"name": "r²SCAN", "program": "dft", "known_error": "In our tests on 74 crystals, 83 quadrupole couplings of various elements lay typically 10% from the measured ones, and within 25% four times in five, though small ones can be far off."}, "notes": ["The gradients are for atoms at rest. Vzz is the tensor's principal value of largest size. A coupling is the size of eQVzz/h, for the isotope's tabulated quadrupole moment Q (Stone, IAEA, INDC(NDS)-0833, 2021). A site's number counts its element's sites in the structure's order."], "caution": "Some of these results are doubtful; see the notes after them.", "values": {"sites": {"Ca1": {"Vzz_1e21_V_per_m2": -0.41, "asymmetry": 0.55, "Vzz_axis": "along b (towards a neighbouring P)", "isotope": "43Ca", "quadrupole_coupling_size_MHz": 0.402, "highest_NQR_line_MHz": 0.083}, "Ca2": {"Vzz_1e21_V_per_m2": -0.39, "asymmetry": 0.78, "Vzz_axis": "along b (towards a neighbouring Ag)", "isotope": "43Ca", "quadrupole_coupling_size_MHz": 0.386, "highest_NQR_line_MHz": 0.077}, "Ag1": {"Vzz_1e21_V_per_m2": -4.72, "asymmetry": 0.85}, "Ag2": {"Vzz_1e21_V_per_m2": 4.31, "asymmetry": 0.01}, "P": {"Vzz_1e21_V_per_m2": 0.71, "asymmetry": 0.2}}}, "structure": {"cell": {"a": 7.222, "b": 21.709, "c": 4.377}, "sites": [["Ca", "4c", 0, 0.071, 0.25], ["Ca", "8g", 0.2444, 0.3169, 0.25], ["Ag", "4c", 0, 0.5906, 0.25], ["Ag", "8g", 0.1983, 0.4594, 0.25], ["P", "4c", 0, 0.2088, 0.25]], "relaxed_in": "r²SCAN", "starting_structure": "a calculated one from the Open Quantum Materials Database"}, "ground_state": {"method": "r²SCAN", "program": "dft", "energy_above_hull_meV_per_atom": 42, "magnetic_order": "none"}, "notes_on_the_results": {"notes": ["At Ca1, a coarser mesh of k-points changes the gradient by 6%.", "At Ag1, Ag2 and P, a coarser mesh of k-points may change the gradient by up to a quarter, or by 0.04 × 10²¹ V/m² where it is small.", "Where the asymmetry is near 1, Vzz's sign and axis say little."]}, "run_times": {"this_property": ["r²SCAN single point with electric field gradients, 2 runs (14 atoms): 13 s (288 k-points) and 17 s (540 k-points) on 16 vCPUs (AMD EPYC)."]}}